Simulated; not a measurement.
{"formula": "ZrO2", "space_group": "P2_1/c", "property": "a dopant's or impurity's charge states, levels and formation energy", "of": {"defect": "Ta on Zr's site"}, "series": ["Guests on Zr's site in ZrO2 (P2_1/c)", "Ta on Zr's site in different crystals"], "results": {"r²SCAN": {"method": {"name": "r²SCAN supercell at one k-point, searched from several starting structures in PBEsol, corrected for its size, and set against HSE06's band edges, with the energies of the states that are stable or nearly so from a larger supercell of 144 atoms", "program": "VASP 6.6.1 for the supercells and the alignment of the band edges, and our DFT code for the host's permittivities, gap in HSE06 and competing phases, with our own scripts for the search, the relaxations and the size correction", "known_error": "As it's run here, against 33 measured levels of 4d and 5d metals on a site (21 in Si or Ge), this method was 0.18 eV off on average, or 14% of the gap (35% at worst), and mostly too high, where guessing mid-gap is 26% off. Any that it didn't find in the gap (5) count as at its edge. That passed our mark. As it's run here, 16 levels of single donors were 0.12 eV from measured ones on average, or 39% of their mean depth. It gave no value for 4 more, which may be the harder ones. The tests of the method as it's run here weren't blind: the calculation, and our rules for which values count, were refined after results on those cases had been seen, though nothing was fitted to them. With earlier builds and no larger supercell, a blind test missed our pass mark on 20 donors, whose depths were 0.15 eV from measured ones on average (75% of the mean depth). Formation energies were checked only for 8 interstitial 3d metals in Si, and were 0.43 eV (16%) from measured ones on average, and mostly too low.", "formation_energies": "They are VASP's, all lowered by 0.11 eV, which is our DFT code's difference from it on single points at a charge of +1, each with its own elements. That is because VASP's PAW files here are lighter."}, "values": {"host_band_gap_in_HSE06_eV": 5.21, "stable_charges": [1, 0, -1], "further_charges_may_be_stable": true, "transition_levels": [{"charges": "+1/0", "rests_on": "the carrier's orbital in the distorted cell without it, which avoids self-interaction", "above_valence_band_eV": 4.31, "below_conduction_band_eV": 0.9, "kind": "electron localised at the defect"}, {"charges": "0/-1", "above_valence_band_eV": null, "below_conduction_band_eV": null}], "formation_energy_with_fermi_level_at_valence_band_top_eV": {"+1": -3.91, "0": 0.4, "-1": 5.52}, "formation_energy_with_fermi_level_in_mid_gap_eV": -1.31, "growth_for_these_energies": {"favours_the_defect": "most", "chemical_potentials_from_elements_at_0_K_eV": {"Ta": -0.09, "Zr": -2.66}, "in_equilibrium_with": ["solid Ta₄O₅ (structure by analogy)", "solid Ta₂O₅ (structure by analogy)"]}, "unpaired_electrons": {"+1": 0, "0": 1, "-1": 2}, "capture_of_a_carrier": {"charge_before": 0, "captures": "hole", "zero_phonon_line_eV": 4.31, "relaxation_energy_eV": 0.72, "mean_phonon_energy_meV": 80, "huang_rhys_factor": 9.0, "classical_barrier_to_nonradiative_capture_eV": 4.47, "emission_peak_if_radiative_eV": 3.59, "emission_width_at_300_K_eV": 0.59}}, "bader_charges": {"method": "Bader's partition of r²SCAN's density in our DFT code, on VASP's structures and spins, in units of e. They are usually much smaller than formal charges.", "by_the_cell's_charge": {"+1": {"guest": 3.04, "atom_that_it_replaces": 2.69, "nearest_neighbours": [{"element": "O", "count": 7, "mean_charge": -1.32, "in_the_perfect_crystal": -1.35}]}, "−1": {"guest": 2.41, "atom_that_it_replaces": 2.69, "nearest_neighbours": [{"element": "O", "count": 7, "mean_charge": -1.35, "in_the_perfect_crystal": -1.35}]}}}, "second_code": {"method": "Our DFT code repeated the stable states in r²SCAN as single points on VASP's structures and spins, with its own PAW files and its own energies of the elements. It then searched each for a lower electronic state, with the spin free and the atoms held. The structures, the band edges, any change in a larger supercell and any hydrogen-like estimate are taken from the first calculation, so those aren't checked. For a localised carrier only the closed shell at its structure was repeated, since its energy is taken from that.", "levels_above_valence_band": {"(+1/0)": {"VASP_eV": 4.31, "dft_eV": 4.35, "difference_as_percent_of_the_gap": 0.7}}, "formation_energy_from_the_elements_in_mid_gap": {"VASP_eV": 1.38, "dft_eV": 1.26, "difference_as_percent": -8.1}, "search_by_charge": {"+1": "It found no state more than 0.05 eV lower.", "−1": "It found no state more than 0.05 eV lower."}}}, "HSE06": {"method": {"name": "HSE06 supercell at one k-point, with the atoms relaxed from where r²SCAN left them after a search in PBEsol, and corrected for its size, with r²SCAN's changes of energy in a larger supercell of 144 atoms", "program": "Our DFT code, after the semilocal runs in VASP 6.6.1, with our own scripts for the search, the relaxations and the size correction", "known_error": "As it's run here, against 33 measured levels of 4d and 5d metals on a site (21 in Si or Ge), this method was 0.12 eV off on average, or 10% of the gap (32% at worst), and mostly too high, where guessing mid-gap is 26% off. Any that it didn't find in the gap (6) count as at its edge. That passed our mark. As it's run here, 19 levels of single donors were 0.10 eV from measured ones on average, or 32% of their mean depth. It gave no value for 1 more, which may be the harder ones. The tests of the method as it's run here weren't blind: the calculation, and our rules for which values count, were refined after results on those cases had been seen, though nothing was fitted to them. With an earlier build of VASP, no larger supercell and the atoms held, a blind test missed our pass mark on 20 donors, whose depths were 0.13 eV from measured ones on average (59% of the mean depth)."}, "values": {"host_band_gap_eV": 5.29, "stable_charges": [1, 0, -1], "further_charges_may_be_stable": true, "transition_levels": [{"charges": "+1/0", "above_valence_band_eV": 4.62, "below_conduction_band_eV": 0.67}, {"charges": "0/-1", "above_valence_band_eV": 5.04, "below_conduction_band_eV": 0.24}], "capture_of_a_carrier": {"charge_before": 0, "captures": "hole", "zero_phonon_line_eV": 4.62, "relaxation_energy_eV": 0.85, "mean_phonon_energy_meV": 81, "huang_rhys_factor": 10.5, "classical_barrier_to_nonradiative_capture_eV": 4.16, "emission_peak_if_radiative_eV": 3.77, "emission_width_at_300_K_eV": 0.65}}}, "DD-RSH-CAM": {"method": {"name": "DD-RSH-CAM supercell at one k-point, with the atoms relaxed from where r²SCAN left them after a search in PBEsol, and corrected for its size, with r²SCAN's changes of energy in a larger supercell of 144 atoms", "program": "Our DFT code, after the semilocal runs in VASP 6.6.1, with our own scripts for the search, the relaxations and the size correction", "known_error": "As it's run here, against 31 measured levels of 4d and 5d metals on a site (21 in Si or Ge), this method was 0.17 eV off on average, or 13% of the gap (32% at worst), and mostly too high, where guessing mid-gap is 25% off. Any that it didn't find in the gap (6) count as at its edge. That passed our mark. It gave no value for 2 more. As it's run here, 20 levels of single donors were 0.15 eV from measured ones on average, or 50% of their mean depth, and mostly too deep. The tests of the method as it's run here weren't blind: the calculation, and our rules for which values count, were refined after results on those cases had been seen, though nothing was fitted to them. With an earlier build of VASP, no larger supercell and the atoms held, a blind test missed our pass mark on 17 donors, whose depths were 0.19 eV from measured ones on average (79% of the mean depth)."}, "values": {"host_band_gap_eV": 6.33, "stable_charges": [1, 0, -1], "further_charges_may_be_stable": true, "transition_levels": [{"charges": "+1/0", "above_valence_band_eV": 5.24, "below_conduction_band_eV": 1.09}, {"charges": "0/-1", "above_valence_band_eV": 5.7, "below_conduction_band_eV": 0.63}], "capture_of_a_carrier": {"charge_before": 0, "captures": "hole", "zero_phonon_line_eV": 5.24, "relaxation_energy_eV": 0.97, "mean_phonon_energy_meV": 82, "huang_rhys_factor": 11.8, "classical_barrier_to_nonradiative_capture_eV": 4.7, "emission_peak_if_radiative_eV": 4.27, "emission_width_at_300_K_eV": 0.69}}}}, "agreement": "The functionals r²SCAN, HSE06 and DD-RSH-CAM agree that this defect can turn positive (a donor level) or negative (an acceptor level), and that it is stable at a charge of +1, 0 and −1. A level counts here however deep it is, and needn't dope the crystal. Further charges may be stable in each. Of the levels that can be compared, (0/−1) differs most: HSE06 and DD-RSH-CAM put it 95% and 90% of the way up their gaps, and differ by 5% of the gap. Levels that aren't settled in r²SCAN are left out of this comparison, and may differ more. These results aren't independent: the hybrids start from r²SCAN's structures and spins, or from each other's, and try no other charge, and r²SCAN takes HSE06's band edges.", "formation_energy_from_the_elements_in_mid_gap": {"about": "The guest comes from its element at 0 K, and any atom that it replaces returns to its own, so no compound limits their chemical potentials. The Fermi level is in the middle of HSE06's gap, and each method has its own lowest charge there. The elements have r²SCAN's structures and magnetic orders in each method, but for weak moments and moves worth under 0.05 eV, and any change that r²SCAN found in a larger supercell is added in each. Unless it's noted otherwise, the r²SCAN and rev-vdW-DF2 values are VASP's, shifted by our DFT code's difference from it on single points in r²SCAN. The HSE06 value comes from the same code and supercells as its levels, with no dispersion forces. The rev-vdW-DF2 value comes from single points in VASP on r²SCAN's structures and spins, at each charge within 0.5 eV of the lowest in r²SCAN. HSE06's and rev-vdW-DF2's formation energies haven't been checked against measurements. HSE06's value rests on elemental Ta and Zr, and a hybrid is poorly suited to a metal with partly filled d bands.", "r²SCAN": {"program": "VASP, shifted towards our DFT code", "charge": 1, "energy_eV": 1.26}, "HSE06": {"program": "our DFT code", "charge": 1, "energy_eV": 1.28, "by_charge_with_fermi_level_at_valence_band_top_eV": {"+1": -1.36, "0": 3.26, "−1": 8.3}}, "rev-vdW-DF2": {"program": "VASP, shifted towards our DFT code", "charge": 1, "energy_eV": 1.3}, "agreement": {"on_the_sign": "they agree", "spread_eV": 0.04, "spread_as_percent_of_the_mean_size": 3}}, "explaining_quantities": {"about": "These are for the first supercell, and the charges that came out stable, except those whose energy is only an estimate. Each functional relaxes from the last one's structure, and stops once it's predicted to gain under 8 meV more (16 in r²SCAN, after its first step), so distances may be a few hundredths of an Å off its own minimum, or still the last one's. One k-point can split bonds that should be equal, by as much as 6% for a soft centre in a narrow gap, and so a splitting of that size doesn't show a real distortion. A guest's move off its site may be false too. Orbitals are Kohn–Sham ones at the supercell's one k-point, which misses the band edges, and count from that functional's own valence-band top with no correction for the cell's charge, so they aren't transition levels. The nearest atoms needn't all be bonded.", "host_band_edges_on_r²SCAN's_structure_with_the_mean_potentials_aligned": {"r²SCAN": {"valence_band_top_eV": 0.0, "conduction_band_bottom_eV": 4.15}, "HSE06": {"valence_band_top_eV": -0.7, "conduction_band_bottom_eV": 4.51}}, "host_static_permittivity_in_r²SCAN_principal_values": [16.5, 21.0, 22.8], "r²SCAN": {"moments_and_shares": "within VASP's atomic spheres", "nearest_atoms_of_the_replaced_atom_Å": {"O": [2.06, 2.07, 2.15, 2.16, 2.17, 2.26, 2.26]}, "by_charge": {"+1": {"no_atom_moved_in_this_functional": true, "nearest_atoms_Å": {"O": [1.95, 1.98, 2.06, 2.07, 2.08, 2.19, 2.22]}, "guest_off_its_site_Å": 0.02, "largest_move_of_a_host_atom_Å": 0.11, "the_cell's_moment_μB": 0, "highest_filled_orbital": {"eV": -0.06, "percent_on_the_guest": 0}, "lowest_empty_orbital": {"eV": 4.06, "percent_on_the_guest": 50}}, "0": {"nearest_atoms_Å": {"O": [2.0, 2.04, 2.08, 2.13, 2.14, 2.23, 2.23]}, "guest_off_its_site_Å": 0.03, "largest_move_of_a_host_atom_Å": 0.07, "percent_of_the_trapped_carrier_on_the_guest": 72}, "-1": {"nearest_atoms_Å": {"O": [2.07, 2.08, 2.11, 2.18, 2.18, 2.22, 2.25]}, "guest_off_its_site_Å": 0.06, "largest_move_of_a_host_atom_Å": 0.07, "the_cell's_moment_μB": 2, "moment_on_the_guest_μB": 0.99, "highest_filled_orbital": {"eV": 3.99, "percent_on_the_guest": 58}, "lowest_empty_orbital": {"eV": 4.34, "percent_on_the_guest": 1}}}}, "HSE06": {"moments_and_shares": "Hirshfeld's and Voronoi's, in our DFT code", "nearest_atoms_of_the_replaced_atom_Å": {"O": [2.06, 2.06, 2.15, 2.15, 2.17, 2.26, 2.27]}, "by_charge": {"+1": {"nearest_atoms_Å": {"O": [1.94, 1.97, 2.06, 2.06, 2.06, 2.19, 2.23]}, "guest_off_its_site_Å": 0.02, "largest_move_of_a_host_atom_Å": 0.12, "the_cell's_moment_μB": 0, "highest_filled_orbital": {"eV": -0.06, "percent_on_the_guest": 0}, "lowest_empty_orbital": {"eV": 5.27, "percent_on_the_guest": 31}}, "0": {"nearest_atoms_Å": {"O": [2.02, 2.05, 2.07, 2.13, 2.15, 2.24, 2.24]}, "guest_off_its_site_Å": 0.03, "largest_move_of_a_host_atom_Å": 0.07, "the_cell's_moment_μB": 1, "moment_on_the_guest_μB": 0.67, "highest_filled_orbital": {"eV": 4.06, "percent_on_the_guest": 56}, "lowest_empty_orbital": {"eV": 5.46, "percent_on_the_guest": 13}}, "-1": {"nearest_atoms_Å": {"O": [2.1, 2.12, 2.12, 2.2, 2.21, 2.24, 2.27]}, "guest_off_its_site_Å": 0.07, "largest_move_of_a_host_atom_Å": 0.11, "the_cell's_moment_μB": 2, "moment_on_the_guest_μB": 1.23, "highest_filled_orbital": {"eV": 4.35, "percent_on_the_guest": 51}, "lowest_empty_orbital": {"eV": 5.48, "percent_on_the_guest": 0}}}}, "DD-RSH-CAM": {"moments_and_shares": "Hirshfeld's and Voronoi's, in our DFT code", "nearest_atoms_of_the_replaced_atom_Å": {"O": [2.05, 2.07, 2.14, 2.14, 2.16, 2.27, 2.29]}, "by_charge": {"+1": {"nearest_atoms_Å": {"O": [1.93, 1.97, 2.04, 2.05, 2.05, 2.2, 2.25]}, "guest_off_its_site_Å": 0.02, "largest_move_of_a_host_atom_Å": 0.12, "the_cell's_moment_μB": 0, "highest_filled_orbital": {"eV": -0.07, "percent_on_the_guest": 0}, "lowest_empty_orbital": {"eV": 6.32, "percent_on_the_guest": 31}}, "0": {"nearest_atoms_Å": {"O": [2.01, 2.05, 2.07, 2.12, 2.15, 2.25, 2.26]}, "guest_off_its_site_Å": 0.02, "largest_move_of_a_host_atom_Å": 0.06, "the_cell's_moment_μB": 1, "moment_on_the_guest_μB": 0.71, "highest_filled_orbital": {"eV": 4.19, "percent_on_the_guest": 59}, "lowest_empty_orbital": {"eV": 6.48, "percent_on_the_guest": 18}}, "-1": {"nearest_atoms_Å": {"O": [2.11, 2.13, 2.13, 2.2, 2.22, 2.26, 2.29]}, "guest_off_its_site_Å": 0.06, "largest_move_of_a_host_atom_Å": 0.12, "the_cell's_moment_μB": 2, "moment_on_the_guest_μB": 1.33, "highest_filled_orbital": {"eV": 4.58, "percent_on_the_guest": 56}, "lowest_empty_orbital": {"eV": 6.53, "percent_on_the_guest": 0}}}}}, "structure": {"host": {"relaxed_in": "r²SCAN", "relaxed_by": "our DFT code", "cell": {"a": 5.153, "b": 5.225, "c": 5.33, "beta": 99.41}, "sites": [["Zr", "4e", 0.2239, 0.0421, 0.2903], ["O", "4e", 0.0504, 0.7427, 0.5221], ["O", "4e", 0.4311, 0.167, 0.6554]], "starting_structure": "a measured one from the Crystallography Open Database"}, "defect_in_r²SCAN": {"supercell_vectors_Å": [[6.014, -5.225, -5.27], [6.014, 5.225, -5.27], [3.43, 0.0, 10.51]], "the_16_nearest_atoms_from_the_guest_by_charge_Å": {"+1": [["O", 1.15, 1.42, -0.67], ["O", 1.63, -1.09, 0.25], ["O", -0.62, -1.43, -1.34], ["O", 0.71, 0.61, 1.85], ["O", -1.52, 1.06, 0.93], ["O", -1.12, 1.0, -1.6], ["O", -1.05, -1.53, 1.21], ["Zr", 2.48, -0.45, 2.21], ["Zr", 0.41, 2.16, -2.64], ["Zr", -0.44, 2.17, 2.63], ["Zr", -2.24, -2.63, -0.41], ["Zr", -2.26, 2.61, -0.43], ["Zr", -2.68, -0.47, 2.22], ["Zr", -1.82, -0.45, -3.05], ["O", -3.43, -1.13, 0.32], ["O", 1.3, -1.97, 2.91]], "0": [["O", 1.17, 1.46, -0.73], ["O", 1.68, -1.14, 0.25], ["O", 0.72, 0.6, 1.85], ["O", -1.56, 1.08, 0.96], ["O", -0.59, -1.49, -1.42], ["O", -1.05, -1.56, 1.2], ["O", -1.12, 1.02, -1.64], ["Zr", 2.49, -0.46, 2.17], ["Zr", -0.43, 2.16, 2.6], ["Zr", -2.2, -2.59, -0.44], ["Zr", -2.23, 2.59, -0.44], ["Zr", 0.44, 2.15, -2.66], ["Zr", -2.65, -0.46, 2.19], ["Zr", -1.78, -0.45, -3.07], ["O", -3.42, -1.12, 0.29], ["O", 1.31, -1.97, 2.89]], "-1": [["O", 1.76, -1.08, 0.23], ["O", 1.21, 1.54, -0.7], ["O", 0.77, 0.62, 1.87], ["O", -1.59, 1.1, 1.01], ["O", -0.55, -1.52, -1.46], ["O", -1.01, -1.57, 1.2], ["O", -1.13, 1.05, -1.64], ["Zr", 2.52, -0.44, 2.16], ["Zr", -2.15, -2.58, -0.44], ["Zr", -2.17, 2.59, -0.43], ["Zr", -0.39, 2.16, 2.61], ["Zr", 0.49, 2.13, -2.62], ["Zr", -2.61, -0.45, 2.2], ["Zr", -1.74, -0.44, -3.07], ["O", -3.38, -1.1, 0.29], ["O", 1.36, -1.98, 2.88]]}}}, "notes": {"on all the methods": ["Charges from +1 to −1 were calculated, in a supercell of 72 atoms whose images lie 9.6 Å apart. There, at one mean-value k-point, away from Γ, VASP relaxed 33 defect structures with PBEsol, and then, with r²SCAN, the best at each charge that the defect held. A relaxation stops, often at its first step in the second functional, once it is predicted to gain under 4 meV more in the first or 8 meV in the second (16 after its first step), and that gain is counted. One that runs out of steps may have up to 50 meV left. The size correction (after Kumagai and Oba) uses a static permittivity of 17 to 23 by axis. Of the structures in PBEsol, 12 began from random distortions, at charges of +1, 0 and −1. Where PBEsol left other forms near the best there, the lowest few were relaxed in r²SCAN too. That stage found no clearly lower state that is counted. Afterwards the best structure was relaxed again in r²SCAN with another net moment: 2 μB at −1. Such starting structures were picked by the spins that a hybrid or a second code had found in a first pass, by close d orbitals, or by the next charge's new spin. That gave a lower state, in the first supercell by 0.19 eV at −1 (from 0 to 2 μB).", "Only the nearest neighbours are listed, so longer bonds may be left out.", "Every value leaves out spin–orbit coupling, which in r²SCAN hardly changes the host's gap. It is strong in the 5d shell of Ta, so any level or spin that involves that shell is less sure.", "The host was relaxed with its symmetry kept. On a coarser k-mesh that both codes took, VASP's gap with the supercell's PAW files differs from our DFT code's in HSE06 by +0.003 eV (+0.1%), and in DD-RSH-CAM by +0.014 eV (+0.2%).", "DD-RSH-CAM's share of exact exchange comes from the electronic permittivity in r²SCAN, and wasn't made self-consistent. Fitted to the screening in the random-phase approximation on r²SCAN's bands, its inverse range is 1.47 Å⁻¹.", "The search can still miss a lower structure. In 91 settled defects of a random sample, twelve further random starting structures at each charge that they held lowered the least energy at some Fermi level by over 0.1 eV in 11, in r²SCAN's first supercell. The median of those falls was 0.4 eV (17% of the gap), and the largest 1.9 eV. Counting unstable charges too, 27 of 424 states fell by over 0.1 eV. This record's values include no such further random structures.", "To scale any error here, 0.1 eV is 1.9% of this crystal's gap in HSE06. The tests and other runs of ours that the methods' notes cite mostly used earlier builds of the programs."], "on r²SCAN": ["Aligned by the mean electrostatic potential, HSE06's valence-band top lies 0.70 eV below r²SCAN's, and its conduction-band bottom 0.36 eV above r²SCAN's, whose gap is 4.15 eV with the supercell's settings. Unless it is said below, a deep level stays put while those edges move, so its depth changes by that edge's shift.", "With r²SCAN, VASP also relaxed the states that are stable or nearly so in a larger supercell, of 144 atoms whose images lie 12.5 Å apart, and corrected them likewise. That changed their energies by 0.00 eV at +1, 0.00 eV at 0, 0.00 eV at 0 with the electron trapped and −0.04 eV at −1. The results include those changes, while the structures and the relaxation that follows a capture are the first cell's. Any other charge takes the change of the nearest one that was repeated without a trapped carrier. Counting from the valence-band top, the first cell alone gave (+1/0) at 4.30 eV; (0/−1) unsettled at 5.17 eV.", "At the level (+1/0) the electron is localised on a single Ta (one with 7 O neighbours). Its energy is taken from the orbital that it fills, in the distorted cell with that orbital empty, since r²SCAN would spread it out, and moves with the conduction-band bottom from r²SCAN to HSE06. The level (0/−1) isn't settled, since if the localised electron comes out too deep, it comes out too near the conduction band. The crossing (+1/−1) doesn't depend on that, and lies 4.72 eV above the valence-band top.", "At a charge of +1, it has 7 O at 1.95 to 2.22 Å, where Zr had 7 O at 2.05 to 2.27 Å. At a charge of −1, with two unpaired electrons and 63% of the atoms' spin on one Ta, it has 7 O at 2.07 to 2.25 Å, where Zr had 7 O at 2.05 to 2.27 Å. At a charge of 0 the defect has the localised electron. 72% of its orbital is on one Ta. The Ta's 7 bonds to O, of 1.95 to 2.22 Å, lengthen by between 0.00 and 0.08 Å.", "At a charge of 0 the defect can capture a hole from the valence-band top, which frees 4.31 eV. The atoms then move, by 1.1 amu^½ Å in mass-weighted distance, and give 0.72 eV to phonons, so the emission peaks at 3.59 eV. Of that relaxation, 0.32 eV is the correction for the cell's size, mostly for the ions' polarisation beyond it. The motion and its forces are only those within the cell. By the forces that set off that motion, the phonons' mean energy is 80 meV, and so the Huang–Rhys factor is 9.0. That makes the band 0.57 eV wide at half its height in the cold, and 0.59 eV at 300 K. The two states' parabolas cross 4.5 eV up, which is the classical barrier to capture without light. Any error in HSE06's gap passes into these energies. Stiff modes rule the phonons' mean energy, so the Huang–Rhys factor is a lower bound. This isn't the light of a transition within Ta's own d or f shells, which wasn't calculated. The hole is taken from its band's edge, though by this method it first traps itself in this crystal, by 0.38 eV, which would lower the zero-phonon line by as much. In our tests of an earlier version of this method in GaN, emission peaks were 0.15 to 0.9 eV too low, or 4 to 26% of its gap.", "Where Ta has a partly filled d or f shell, its levels are less sure, since r²SCAN misplaces such a shell. The search stops at a charge of −1, though the defect may have room for more electrons. So a level may be missing, and the formation energy too high where the Fermi level is high.", "These numbers aren't settled, and are only for information. Counted from the valence-band top, the runs put the level (0/−1) at 5.13 eV.", "O₂ is taken as no richer than at 1000 K and 1 bar, and all else is at 0 K. With the Fermi level less than 3.91 eV above the valence-band top its energy is below zero, so it would form until it had pushed the Fermi level back.", "HSE06 often makes so wide a gap too narrow, by a few tenths of an eV or, in the widest, by over 2 eV, so levels may lie further from one edge or both than is given, and one just inside the true gap may be missed. The edges' error also passes into the formation energies of charged states, and of those with a shallow or localised carrier.", "The chemical potentials rest on energies at 0 K in r²SCAN, by our DFT code, of the elements, the host and any competing phases, each relaxed within its symmetry and searched for lower magnetic states in small cells. Those phases were picked from lists of known and predicted crystals by earlier calculations and learned potentials' estimates, so one may have been missed. Unmeasured cells that seem to be only the host with a little of the guest weren't counted.", "The potentials depend on a compound of which our lists have no measured structure. If it isn't really so stable, the defect would usually cost less."], "on HSE06": ["Our DFT code then relaxed the perfect cell and five of the defect's structures in HSE06, on the same lattice. The perfect cell's atoms moved by up to 0.01 Å, which gained 0.04 eV, and the defect's structures were given the same moves beforehand. The valence-band top and the gap of 5.29 eV are HSE06's by our DFT code for the crystal's own cell, whose atoms were relaxed likewise, but on a k-mesh and with its symmetry kept. That widened the gap by 0.08 eV.", "At each structure's end our DFT code searched for a lower electronic state, with the net spin free. The atoms were held in that search, so it can miss a state that is lower only once they have moved. For the states that count it found none more than 0.03 eV lower.", "With r²SCAN, VASP also relaxed the states that are stable or nearly so in a larger supercell, of 144 atoms whose images lie 12.5 Å apart, and corrected them likewise. That changed their energies by 0.00 eV at +1, 0.00 eV at 0 and −0.04 eV at −1. HSE06 wasn't run in that cell, and its energies at those charges are given the same changes. Any other charge takes the change of the nearest one that was repeated without a trapped carrier. Where its own electron is spread and not trapped, that state takes the change of the one without it.", "As the Fermi level rises through the gap, the defect's charge goes from +1 to 0, then −1. (+1/0) lies 4.62 eV above the valence-band top and 0.67 eV below the conduction-band bottom. (0/−1) lies 5.04 eV above the valence-band top and 0.24 eV below the conduction-band bottom.", "Counting from the valence-band top, the study from r²SCAN's energies, in HSE06's gap of 5.21 eV on r²SCAN's structure, has (+1/0) at 4.31 eV; (0/−1) unsettled at 5.13 eV. That study's energy at a charge of 0 isn't plain r²SCAN's, whose self-interaction tends to spread a carrier. The trapped electron's energy is taken from its orbital, as calculated in the same structure without that carrier.", "At a charge of +1, it has 7 O at 1.94 to 2.23 Å, where Zr had 7 O at 2.05 to 2.27 Å. At a charge of 0, with one unpaired electron and 67% of the atoms' spin on one Ta, it has 7 O at 2.02 to 2.24 Å, where Zr had 7 O at 2.05 to 2.27 Å. At a charge of −1, with two unpaired electrons and 62% of the atoms' spin on one Ta, it has 7 O at 2.10 to 2.27 Å, where Zr had 7 O at 2.05 to 2.27 Å.", "The defect's own relaxation in HSE06 gained 0.01 eV at +1, 0.01 eV at 0 and 0.06 eV at −1. With self-interaction taken out, the study in r²SCAN traps an electron 0.90 eV from the conduction-band bottom, at a charge of 0. Methods can differ by half an eV or more on such a carrier, even on one structure.", "At a charge of 0 the defect can capture a hole from the valence-band top, which frees 4.62 eV. The atoms then move, by 1.2 amu^½ Å in mass-weighted distance, and give 0.85 eV to phonons, so the emission peaks at 3.77 eV. Of that relaxation, 0.34 eV is the correction for the cell's size, mostly for the ions' polarisation beyond it. The motion and its forces are only those within the cell. By the forces that set off that motion, the phonons' mean energy is 81 meV, and so the Huang–Rhys factor is 11. That makes the band 0.62 eV wide at half its height in the cold, and 0.65 eV at 300 K. The two states' parabolas cross 4.2 eV up, which is the classical barrier to capture without light. Any error in HSE06's gap passes into these energies. Stiff modes rule the phonons' mean energy, so the Huang–Rhys factor is a lower bound. This isn't the light of a transition within Ta's own d or f shells, which wasn't calculated. This hybrid's light, as it's calculated here, wasn't checked against measurement.", "Where Ta has a partly filled d or f shell, its levels are less sure, since its starting structures and spins come from semilocal functionals, and a hybrid too can misplace such a shell. The search stops at a charge of −1, though the defect may have room for more electrons. So a level may be missing where the Fermi level is high.", "HSE06 often makes so wide a gap too narrow, by a few tenths of an eV or, in the widest, by over 2 eV, so levels may lie further from one edge or both than is given, and one just inside the true gap may be missed."], "on DD-RSH-CAM": ["Our DFT code then relaxed the perfect cell and five of the defect's structures in DD-RSH-CAM, on the same lattice. The perfect cell's atoms moved by up to 0.06 Å, which gained 0.17 eV, and the defect's structures were given the same moves beforehand. The valence-band top and the gap of 6.33 eV are DD-RSH-CAM's by our DFT code for the crystal's own cell, whose atoms were relaxed likewise, but on a k-mesh and with its symmetry kept. That widened the gap by 0.17 eV. DD-RSH-CAM's share of exact exchange falls from 100% at short range to 21% at long range, which is the inverse of the crystal's electronic permittivity, and is half way between at 0.3 Å. Where a band edge is made of d levels whose shell isn't full, DD-RSH-CAM's gap can be far too wide: by 1 to 3 eV in the monoxides from MnO to NiO (Liu et al., 2020, J. Phys.: Condens. Matter 32, 015502). In our tests it is 0.7 eV too wide in TiO₂, whose shell is empty, and in LiCoO₂, whose cobalt has no moment, it is 6.5 eV where HSE06 gives 4.2.", "At each structure's end our DFT code searched for a lower electronic state, with the net spin free. The atoms were held in that search, so it can miss a state that is lower only once they have moved. For the states that count it found none more than 0.03 eV lower.", "With r²SCAN, VASP also relaxed the states that are stable or nearly so in a larger supercell, of 144 atoms whose images lie 12.5 Å apart, and corrected them likewise. That changed their energies by 0.00 eV at +1, 0.00 eV at 0 and −0.04 eV at −1. DD-RSH-CAM wasn't run in that cell, and its energies at those charges are given the same changes. Any other charge takes the change of the nearest one that was repeated without a trapped carrier. Where its own electron is spread and not trapped, that state takes the change of the one without it.", "As the Fermi level rises through the gap, the defect's charge goes from +1 to 0, then −1. (+1/0) lies 5.24 eV above the valence-band top and 1.09 eV below the conduction-band bottom. (0/−1) lies 5.70 eV above the valence-band top and 0.63 eV below the conduction-band bottom.", "Counting from the valence-band top, the study from r²SCAN's energies, in HSE06's gap of 5.2 eV, has (+1/0) at 4.31 eV; (0/−1) unsettled at 5.13 eV. That puts (+1/0) 0.90 eV below HSE06's conduction-band bottom. That study's energy at a charge of 0 isn't plain r²SCAN's, whose self-interaction tends to spread a carrier. The trapped electron's energy is taken from its orbital, as calculated in the same structure without that carrier.", "At a charge of +1, it has 7 O at 1.93 to 2.25 Å, where Zr had 7 O at 2.05 to 2.30 Å. At a charge of 0, with one unpaired electron and 72% of the atoms' spin on one Ta, it has 7 O at 2.01 to 2.26 Å, where Zr had 7 O at 2.05 to 2.30 Å. At a charge of −1, with two unpaired electrons and 67% of the atoms' spin on one Ta, it has 7 O at 2.11 to 2.29 Å, where Zr had 7 O at 2.05 to 2.30 Å.", "The defect's own relaxation in DD-RSH-CAM gained 0.01 eV at +1, 0.02 eV at 0 and 0.10 eV at −1. With self-interaction taken out, the study in r²SCAN traps an electron 0.90 eV from the conduction-band bottom, at a charge of 0. Methods can differ by half an eV or more on such a carrier, even on one structure.", "At a charge of 0 the defect can capture a hole from the valence-band top, which frees 5.24 eV. The atoms then move, by 1.2 amu^½ Å in mass-weighted distance, and give 0.97 eV to phonons, so the emission peaks at 4.27 eV. Of that relaxation, 0.36 eV is the correction for the cell's size, mostly for the ions' polarisation beyond it. The motion and its forces are only those within the cell. By the forces that set off that motion, the phonons' mean energy is 82 meV, and so the Huang–Rhys factor is 12. That makes the band 0.67 eV wide at half its height in the cold, and 0.69 eV at 300 K. The two states' parabolas cross 4.7 eV up, which is the classical barrier to capture without light. Any error in DD-RSH-CAM's gap passes into these energies. Stiff modes rule the phonons' mean energy, so the Huang–Rhys factor is a lower bound. This isn't the light of a transition within Ta's own d or f shells, which wasn't calculated. This hybrid's light, as it's calculated here, wasn't checked against measurement.", "Where Ta has a partly filled d or f shell, its levels are less sure, since its starting structures and spins come from semilocal functionals, and a hybrid too can misplace such a shell. The search stops at a charge of −1, though the defect may have room for more electrons. So a level may be missing where the Fermi level is high."]}, "run_times": ["HSE06 single point, with a search for lower states, in our DFT code (72 atoms): 295 s on 8 vCPUs (AMD EPYC).", "HSE06 relaxation, with a search for lower states, in our DFT code, 2 runs (72 atoms): 188 to 851 s each on 8 vCPUs (AMD EPYC).", "HSE06 band edges of the host in our DFT code (12 atoms): 12 s on 16 vCPUs (AMD EPYC).", "HSE06 relaxation of the host's own cell in our DFT code (12 atoms): 41 s on 8 vCPUs (AMD EPYC).", "HSE06 band edges of the host in our DFT code (12 atoms): 31 s on 8 vCPUs (Intel Xeon).", "HSE06 relaxation, with a search for lower states, in our DFT code, 4 runs (72 atoms): 16 to 40 s each on one H200.", "DD-RSH-CAM single point, with a search for lower states, in our DFT code (72 atoms): 439 s on 8 vCPUs (AMD EPYC).", "DD-RSH-CAM relaxation, with a search for lower states, in our DFT code, 2 runs (72 atoms): 479 to 1,872 s each on 8 vCPUs (AMD EPYC, Intel Xeon).", "DD-RSH-CAM band edges of the host in our DFT code (12 atoms): 20 s on 16 vCPUs (AMD EPYC).", "DD-RSH-CAM relaxation of the host's own cell in our DFT code (12 atoms): 230 s on 8 vCPUs (Intel Xeon).", "DD-RSH-CAM band edges of the host in our DFT code (12 atoms): 51 s on 8 vCPUs (AMD EPYC).", "DD-RSH-CAM relaxation, with a search for lower states, in our DFT code, 4 runs (72 atoms): 28 to 99 s each on one H200.", "HSE06 single point, with a search for lower states, in our DFT code (72 atoms): 10 s on one H200.", "DD-RSH-CAM single point, with a search for lower states, in our DFT code (72 atoms): 14 s on one H200.", "HSE06 single point of a reference in our DFT code, 2 runs (1 to 2 atoms): 27 to 41 s each on 8 vCPUs (AMD EPYC).", "r²SCAN single point, with a search for lower states, in our DFT code, 4 runs (72 atoms): 36 to 259 s each on 8 vCPUs (AMD EPYC, Intel Xeon).", "r²SCAN single point of a reference in our DFT code, 2 runs (1 to 2 atoms): 4 to 8 s each on 8 vCPUs (AMD EPYC)."]}